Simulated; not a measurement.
{"formula": "C9H14Cl4", "space_group": "P-1", "property": "spin–orbit splittings at the band edges", "method": {"name": "r²SCAN with spin–orbit coupling", "program": "dft", "known_error": "In our tests on 11 semiconductors with no atom heavier than tellurium, r²SCAN's split-off energies were typically 5% under the measured ones (in Carrier and Wei, arXiv:cond-mat/0403409), while its gaps are usually too narrow, and its spin splittings have had only one test against measurement (Sakano et al., arXiv:1205.3005)."}, "notes": ["The bands, and so the gap, were made self-consistent with spin–orbit coupling, with no atom moved.", "The crystal has an inversion, which with time reversal keeps every level twofold, so no band's spins are split.", "Coordinates of k are in the reciprocal axes of the conventional cell.", "The remaining notes are on the crystal's structure and ground state.", "In a crystal of molecules, the gap in r²SCAN+rVV10 was typically 35 to 45% narrower than by G₀W₀ in our tests."], "structure": {"cell": {"a": 7.272, "b": 8.719, "c": 9.149, "alpha": 88.54, "beta": 77.6, "gamma": 72.06}, "sites": [["C", "2i", 0.0472, 0.3575, 0.1704], ["C", "2i", 0.0773, 0.4826, 0.2694], ["C", "2i", 0.1322, 0.1785, 0.1984], ["C", "2i", 0.294, 0.4827, 0.2464], ["C", "2i", 0.3062, 0.655, 0.2313], ["C", "2i", 0.3587, 0.1112, 0.1736], ["C", "2i", 0.3593, 0.2432, 0.4245], ["C", "2i", 0.4003, 0.3978, 0.3685], ["C", "2i", 0.4337, 0.0967, 0.3175], ["H", "2i", 0.0148, 0.3988, 0.7555], ["H", "2i", 0.02, 0.4664, 0.3874], ["H", "2i", 0.0629, 0.152, 0.3107], ["H", "2i", 0.0851, 0.1116, 0.1218], ["H", "2i", 0.1125, 0.6164, 0.8182], ["H", "2i", 0.1056, 0.3778, 0.0532], ["H", "2i", 0.2005, 0.2641, 0.4659], ["H", "2i", 0.3553, 0.4819, 0.4658], ["H", "2i", 0.3761, 0.4249, 0.1368], ["H", "2i", 0.3987, -0.0033, 0.379], ["H", "2i", 0.4091, -0.0095, 0.1206], ["H", "2i", 0.4289, 0.1839, 0.0955], ["H", "2i", 0.4236, 0.2105, 0.5226], ["H", "2i", 0.4401, 0.6273, 0.6709], ["Cl", "2i", 0.168, 0.7798, 0.3959], ["Cl", "2i", 0.2137, 0.746, 0.0734], ["Cl", "2i", 0.2947, 0.9702, 0.7314], ["Cl", "2i", 0.4419, 0.3435, 0.7978]], "relaxed_in": "r²SCAN+rVV10", "starting_structure": "a measured one from the Crystallography Open Database"}, "values": {"r²SCAN_gap_without_the_coupling_eV": 4.77, "r²SCAN_gap_with_the_coupling_eV": 4.77, "valence_top_at": "near k = (0.17, 0.04, −0.17)", "conduction_bottom_at": "Γ", "valence_spin_splitting_meV": 0, "valence_spin_splitting_coefficient_α_eV_Å": 0, "conduction_spin_splitting_meV": 0, "conduction_spin_splitting_coefficient_α_eV_Å": 0}, "ground_state": {"method": "r²SCAN+rVV10", "program": "dft", "energy_above_hull_meV_per_atom": 100, "magnetic_order": "none"}, "notes_on_the_results": {"notes": ["Without the coupling, neither edge is a threefold level that lies clear of the other bands, so no split-off energy is given.", "The remaining notes are on the crystal's structure and ground state.", "Its volume ends 5% smaller than in the measured structure from which it began. The calculation leaves out thermal and zero-point expansion."]}, "run_times": {"this_property": ["r²SCAN single point, 2 runs (54 atoms): 8 s (18 k-points) and 23 s (80 k-points) on 16 vCPUs (Intel Xeon).", "r²SCAN single point with band energies, 2 runs (54 atoms, 18 k-points): 14 s (bands at 22 k-points) and 28 s (bands at 107 k-points) on 16 vCPUs (Intel Xeon).", "r²SCAN+SOC single point with band energies (54 atoms, 18 k-points, with a search for the band edges over many further k-points): 21 s on 16 vCPUs (AMD EPYC).", "Together these used 25 vCPU-minutes."]}}